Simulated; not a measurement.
{"formula": "Ag2SnTe2S", "space_group": "Cmc2_1", "property": "electric field gradients and quadrupole couplings", "method": {"name": "r²SCAN+rVV10", "program": "dft", "known_error": "In our tests on 74 crystals, 83 quadrupole couplings of various elements lay typically 10% from the measured ones, and within 25% four times in five, though small ones can be far off."}, "notes": ["The gradients are for atoms at rest. Vzz is the tensor's principal value of largest size. A coupling is the size of eQVzz/h, for the isotope's tabulated quadrupole moment Q (Stone, IAEA, INDC(NDS)-0833, 2021).", "Spin–orbit coupling is left out, which can move the gradients at and beside Sn and Te. In our tests it moved some heavy elements' by next to nothing, and Bi's in Bi₂Se₃ by over half.", "The remaining notes are on the crystal's structure and ground state.", "The ground state's two gaps alone don't show whether spin–orbit coupling has inverted the bands.", "r²SCAN+rVV10 puts Cu's and Ag's filled d levels too high, so such a compound's gap is typically 0.6 to 1.1 eV too narrow, and can close."], "caution": "Some of these results are doubtful; see the notes after them.", "structure": {"cell": {"a": 13.343, "b": 7.507, "c": 7.085}, "sites": [["Ag", "8b", 0.1448, 0.1743, 0], ["Sn", "4a", 0, 0.3425, 0.4975], ["Te", "8b", 0.1694, 0.1762, 0.6142], ["S", "4a", 0, 0.3503, 0.1368]], "relaxed_in": "r²SCAN+rVV10", "starting_structure": "a calculated one from the Alexandria database"}, "values": {"sites": {"Ag": {"Vzz_1e21_V_per_m2": 3.0, "asymmetry": 0.35}, "Sn": {"Vzz_1e21_V_per_m2": -14.5, "asymmetry": 0.46}, "Te": {"Vzz_1e21_V_per_m2": 50.1, "asymmetry": 0.02}, "S": {"Vzz_1e21_V_per_m2": -10.7, "asymmetry": 0.82, "Vzz_axis": "along a", "isotope": "33S", "quadrupole_coupling_size_MHz": 17.9, "highest_NQR_line_MHz": 9.9}}}, "ground_state": {"method": "r²SCAN+rVV10", "program": "dft", "energy_above_hull_meV_per_atom": 72, "magnetic_order": "none"}, "notes_on_the_results": {"notes": ["By Löwdin's projections, S's p orbital along the axis of Vzz holds 1.78 electrons, and the two across it 1.46 each on average. These counts move charge from anions to cations, so they compare only between sites with like neighbours, and to about 0.03 electron. In our tests such counts followed large changes of a gradient, but not always those of about 10%.", "Where the asymmetry is near 1, Vzz's sign and axis say little."]}, "run_times": {"this_property": ["r²SCAN+rVV10 single point with electric field gradients (12 atoms, 120 k-points): 37 s on 4 vCPUs (AMD EPYC).", "r²SCAN+rVV10 single point (12 atoms, 120 k-points): 49 s on 4 vCPUs (AMD EPYC).", "Together these used 5.7 vCPU-minutes."]}}